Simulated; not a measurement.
{"material": "amorphous SiO₂/largely crystalline HfO₂ with an oxide layer of 75% P and 25% Ga", "family": "dipole layers between amorphous silica and largely crystalline hafnia", "design": {"dopant": "P", "codopant": "Ga", "share": 25}, "added_cations_1e14_per_cm2": {"Ga": 1.81, "P": 5.44}, "method": "Learned potentials made this structure. NEP89 quenched the two films, and PET-MAD relaxed them, and then, with every mass set to 25 u, melted the middle of the stack at 5000 K, held it at 3200 K for 4.5 ps, cooled it to 1400 K in 9 ps and then to 100 K, and relaxed it. r²SCAN at 500 eV (PAW, Γ point, dipole correction) then relaxed it for up to 12 steps, towards 0.12 eV/Å. Atoms tagged 0 stayed where the potentials put them, and those tagged 2 moved as one body. The undoped stacks' and crystalline oxides' values were calculated beforehand in the DFT code, with the same PAW files. A threshold shift is the vacuum step of a blank, which is the same stack with a layer of HfO₂, less this stack's. In trials with P alone, no chain of bonds joined the silica to the hafnia in 3 of 16 cells. The shift of such a cell is that of two separate faces with the oxide between them, and not of a bonded gate stack.", "check_against_measurements": "This method missed its check: for six elements, differences between mean shifts were 0.32 V off, where 0.25 was allowed and predicting no change gives 0.44. That supports a large change's direction, and not its size. The other quantities are unchecked. No measured shift was compared for Ga. No measured shift was compared for P.", "limits": "There is no silicon channel, gate metal or fixed charge, and the layer was put at the interface by hand. The potentials have no explicit long-range electrostatics. PET-MAD's energies favour large dipoles more than r²SCAN's do, so it probably exaggerates differences between layers. The slab's free faces can set its gap. The melt's height is fixed by an assumed volume for each oxide, which the added thickness mostly repeats.", "note": "This is one small glass. Its step scatters from glass to glass by 0.6 to 1.2 V, depending on the layer, so only the mean of many is a prediction. A state's shares are as the DFT code divides it among the atoms, and another division would give other shares.", "zero_of_the_shifts": "The blank only adds HfO₂ to HfO₂, which should shift nothing, yet its vacuum step lies 0.26 ± 0.05 V from that of the stack with no layer, for an unknown cause. So the zero of these shifts is unsure by about that much, and those from the blank were mostly more negative than the measured ones.", "threshold_shift_of_all_cells_V": {"mean": -0.287, "standard_error": 0.1, "cells": 124, "mean_from_the_stack_with_no_layer": -0.021}, "r2SCAN": {"vacuum_step_hafnia_less_silica_eV": -1.282, "slab_gap_eV": 4.234, "highest_filled_state_shares": {"O": 0.95, "Si": 0.0, "Hf": 0.01, "Ga": 0.0, "P": 0.04}, "lowest_empty_state_shares": {"O": 0.46, "Si": 0.0, "Hf": 0.2, "Ga": 0.33, "P": 0.01}, "threshold_shift_V": -0.407, "largest_force_left_eV_per_angstrom": 0.424, "dopants": {"Ga": {"effective_coordination_number": 3.94, "oxygen_bond_angstrom": 1.869, "share_of_its_oxygens_on_Si": 0.0, "share_of_its_oxygens_on_Hf": 0.71}, "P": {"effective_coordination_number": 3.94, "oxygen_bond_angstrom": 1.539, "share_of_its_oxygens_on_Si": 0.09, "share_of_its_oxygens_on_Hf": 0.74}}, "Si_O_Si_bridges": 47, "oxygens_on_one_Si": 2, "O_O_bonds": 0}, "structure_from_the_learned_potentials": {"cell_angstrom": [10.5, 10.5, 30.0], "elements": "O O O O O O O O O Si O O Si Si O Si Si Si O O O O O O O Si O O O O O Si O O O O O O O O O O Si Si Si O Si O O O Si O O O Si Si O O Si Si Si O Si O Si Si O O Si O Si Si O Hf O O O O O O O Hf Hf O O O Hf Hf O Hf O O O Hf Hf O Hf O O O Hf O O O O O O Hf O O O O Hf O O Hf O Hf Hf O O O O Hf O Hf O O O O O Hf O Hf Hf O Hf Hf O Hf O Hf O O O O O O O Ga P O Ga P O P P O O O O O O O P O O P O O", "tags": "10010001001010111010110111011000110111100011001000000010111011111011000022212112122111212112221111111212121121222111112212211211122222122122212211111111111111111111111111", "positions_angstrom": [[2.456, 2.39, 10.397], [7.977, 2.748, 6.918], [0.426, 9.484, 7.501], [3.128, 9.249, 12.552], [2.584, 2.646, 5.791], [4.185, 0.449, 6.252], [9.515, 9.741, 5.314], [1.504, 5.709, 9.85], [2.039, 4.202, 7.817], [7.746, 1.691, 8.114], [0.387, 9.392, 12.163], [6.371, 1.012, 7.657], [2.67, 1.049, 9.516], [0.568, 9.525, 5.874], [5.755, 4.535, 13.063], [5.276, 4.983, 9.7], [1.556, 5.781, 11.459], [9.56, 9.828, 8.288], [6.451, 10.284, 10.472], [1.297, 8.131, 5.377], [8.627, 6.11, 10.155], [4.212, 0.619, 9.665], [8.597, 4.931, 5.677], [8.732, 8.154, 11.818], [7.57, 2.05, 9.702], [3.332, 3.288, 11.425], [0.085, 3.268, 6.289], [7.746, 6.003, 12.595], [5.782, 6.022, 10.818], [8.351, 9.051, 7.533], [9.152, 0.88, 8.118], [5.559, 10.349, 6.91], [4.102, 2.579, 12.693], [0.023, 6.081, 11.99], [2.138, 6.81, 7.553], [1.884, 10.419, 10.394], [9.734, 9.37, 9.792], [6.625, 2.04, 12.116], [2.274, 4.402, 11.987], [9.245, 4.48, 8.261], [2.243, 1.184, 7.943], [7.773, 6.522, 7.628], [8.962, 6.568, 11.669], [3.911, 7.934, 11.952], [9.147, 3.828, 6.752], [1.614, 5.299, 5.494], [5.66, 2.912, 13.092], [8.038, 7.598, 5.291], [1.598, 0.23, 5.541], [6.657, 4.666, 8.888], [1.607, 3.85, 6.299], [4.051, 5.562, 8.811], [10.165, 6.702, 6.657], [6.602, 9.758, 5.77], [7.304, 1.082, 10.991], [1.216, 6.734, 6.218], [1.788, 0.885, 12.928], [5.096, 7.217, 12.849], [5.106, 9.766, 9.711], [2.69, 1.112, 6.374], [6.126, 5.984, 12.408], [2.649, 6.924, 11.798], [9.472, 9.499, 11.377], [4.499, 8.511, 10.538], [1.837, 10.046, 11.974], [8.066, 5.465, 8.808], [4.606, 3.751, 10.505], [8.65, 0.386, 11.622], [8.619, 6.443, 6.255], [5.19, 9.317, 8.142], [2.451, 5.576, 8.565], [8.099, 9.102, 5.921], [5.532, 3.964, 22.891], [4.062, 7.464, 24.279], [2.766, 2.217, 24.654], [4.764, 3.753, 20.08], [5.208, 9.214, 24.704], [1.588, 5.683, 21.112], [6.808, 5.622, 21.069], [8.061, 3.966, 22.701], [9.336, 5.755, 20.688], [6.648, 5.714, 23.182], [1.398, 2.217, 23.179], [6.973, 2.218, 20.827], [6.843, 0.396, 18.915], [4.629, 4.915, 17.605], [1.399, 9.216, 23.177], [2.829, 4.161, 20.586], [10.46, 2.214, 24.705], [5.561, 2.221, 19.06], [9.457, 6.788, 18.055], [2.767, 9.219, 24.651], [2.765, 5.72, 24.653], [4.062, 0.464, 24.281], [8.39, 4.067, 20.493], [9.573, 2.189, 20.647], [5.538, 5.714, 19.278], [7.069, 9.335, 21.023], [3.843, 2.514, 17.889], [10.246, 4.868, 16.154], [5.543, 9.267, 19.452], [2.812, 7.466, 22.694], [1.515, 9.24, 21.129], [5.207, 5.713, 24.704], [10.495, 9.001, 17.379], [8.016, 5.717, 24.658], [7.131, 6.431, 16.673], [8.187, 0.627, 20.514], [0.282, 3.967, 22.892], [6.602, 7.469, 19.347], [0.283, 7.466, 22.891], [10.46, 9.216, 24.704], [9.313, 7.466, 24.284], [9.505, 8.581, 19.708], [9.531, 3.825, 18.664], [0.947, 3.41, 16.035], [7.896, 1.102, 15.814], [2.486, 7.481, 20.548], [4.061, 3.963, 24.282], [8.062, 0.466, 22.7], [3.964, 8.955, 20.574], [8.018, 2.218, 24.659], [8.063, 7.465, 22.7], [1.52, 10.315, 16.876], [3.947, 6.059, 20.408], [6.649, 2.216, 23.184], [2.001, 2.257, 20.878], [0.702, 1.915, 17.32], [7.498, 8.04, 14.696], [2.812, 0.466, 22.695], [5.534, 0.466, 22.892], [9.314, 0.464, 24.283], [0.283, 0.466, 22.888], [1.397, 5.717, 23.178], [8.618, 5.066, 17.258], [5.208, 2.215, 24.709], [6.65, 9.215, 23.181], [2.726, 0.315, 20.532], [5.536, 7.465, 22.891], [9.312, 3.965, 24.286], [8.017, 9.218, 24.657], [8.147, 7.303, 20.645], [2.809, 3.966, 22.698], [10.459, 5.716, 24.707], [6.232, 2.297, 17.131], [7.411, 8.872, 17.124], [1.206, 7.516, 18.962], [4.61, 0.773, 19.99], [2.422, 1.168, 15.422], [7.975, 0.092, 17.364], [4.297, 8.57, 17.023], [4.861, 9.885, 17.573], [10.275, 2.154, 18.887], [7.035, 2.396, 15.857], [0.423, 10.449, 14.957], [6.963, 7.832, 16.035], [1.282, 1.068, 14.383], [2.917, 8.824, 16.426], [4.311, 7.639, 18.257], [0.566, 2.443, 14.337], [2.004, 0.092, 18.724], [7.15, 4.425, 18.829], [2.825, 4.054, 16.142], [7.891, 3.647, 15.88], [10.317, 7.969, 18.512], [6.07, 2.424, 14.62], [2.326, 4.331, 18.564], [3.448, 3.951, 17.548], [5.297, 8.01, 15.953], [9.216, 0.633, 18.646]]}, "structure_after_r2SCAN": {"cell_angstrom": [10.5, 10.5, 30.0], "elements": "O O O O O O O O O Si O O Si Si O Si Si Si O O O O O O O Si O O O O O Si O O O O O O O O O O Si Si Si O Si O O O Si O O O Si Si O O Si Si Si O Si O Si Si O O Si O Si Si O Hf O O O O O O O Hf Hf O O O Hf Hf O Hf O O O Hf Hf O Hf O O O Hf O O O O O O Hf O O O O Hf O O Hf O Hf Hf O O O O Hf O Hf O O O O O Hf O Hf Hf O Hf Hf O Hf O Hf O O O O O O O Ga P O Ga P O P P O O O O O O O P O O P O O", "tags": "10010001001010111010110111011000110111100011001000000010111011111011000022212112122111212112221111111212121121222111112212211211122222122122212211111111111111111111111111", "positions_angstrom": [[2.408, 2.481, 10.312], [7.977, 2.748, 6.918], [0.426, 9.484, 7.501], [3.05, 9.373, 12.573], [2.584, 2.646, 5.791], [4.185, 0.449, 6.252], [9.515, 9.741, 5.314], [1.489, 5.747, 9.836], [2.039, 4.202, 7.817], [7.746, 1.691, 8.114], [0.332, 9.465, 12.185], [6.371, 1.012, 7.657], [2.64, 1.094, 9.514], [0.568, 9.525, 5.874], [5.636, 4.591, 12.96], [5.282, 5.008, 9.692], [1.502, 5.848, 11.443], [9.56, 9.828, 8.288], [6.414, 10.298, 10.455], [1.297, 8.131, 5.377], [8.595, 6.116, 10.164], [4.18, 0.657, 9.66], [8.597, 4.931, 5.677], [8.695, 8.184, 11.819], [7.559, 2.062, 9.692], [3.273, 3.352, 11.361], [0.085, 3.268, 6.289], [7.662, 6.069, 12.604], [5.762, 6.093, 10.774], [8.351, 9.051, 7.533], [9.152, 0.88, 8.118], [5.559, 10.349, 6.91], [3.992, 2.59, 12.611], [-0.035, 6.097, 11.989], [2.138, 6.81, 7.553], [1.83, 10.508, 10.413], [9.714, 9.382, 9.8], [6.54, 2.077, 12.062], [2.254, 4.483, 11.955], [9.245, 4.48, 8.261], [2.243, 1.184, 7.943], [7.773, 6.522, 7.628], [8.901, 6.594, 11.677], [3.804, 8.034, 11.961], [9.147, 3.828, 6.752], [1.614, 5.299, 5.494], [5.537, 2.969, 12.978], [8.038, 7.598, 5.291], [1.598, 0.23, 5.541], [6.657, 4.666, 8.888], [1.607, 3.85, 6.299], [4.051, 5.562, 8.811], [10.165, 6.702, 6.657], [6.602, 9.758, 5.77], [7.254, 1.104, 10.977], [1.216, 6.734, 6.218], [1.625, 1.078, 12.868], [4.993, 7.271, 12.815], [5.062, 9.796, 9.704], [2.69, 1.112, 6.374], [6.04, 6.057, 12.374], [2.535, 7.037, 11.802], [9.428, 9.535, 11.381], [4.401, 8.578, 10.542], [1.757, 10.174, 12.001], [8.066, 5.465, 8.808], [4.596, 3.786, 10.497], [8.593, 0.413, 11.622], [8.619, 6.443, 6.255], [5.19, 9.317, 8.142], [2.451, 5.576, 8.565], [8.099, 9.102, 5.921], [4.902, 4.76, 22.782], [3.433, 8.26, 24.17], [2.137, 3.014, 24.545], [4.101, 4.534, 19.936], [4.579, 10.01, 24.595], [0.965, 6.501, 21.003], [6.174, 6.382, 20.933], [7.432, 4.762, 22.592], [8.656, 6.503, 20.391], [6.019, 6.51, 23.073], [0.768, 3.013, 23.07], [6.307, 3.004, 20.772], [6.325, 1.172, 18.829], [3.845, 5.688, 17.45], [0.77, 10.012, 23.068], [2.208, 4.96, 20.473], [9.83, 3.01, 24.596], [4.965, 3.035, 18.903], [9.1, 7.364, 17.559], [2.138, 10.015, 24.542], [2.136, 6.516, 24.544], [3.432, 1.26, 24.172], [7.694, 4.816, 20.368], [8.916, 3.042, 20.551], [4.905, 6.47, 19.045], [6.474, 10.128, 20.926], [3.195, 3.267, 17.78], [9.544, 5.174, 15.852], [4.931, 10.087, 19.365], [2.182, 8.262, 22.585], [0.889, 10.031, 21.005], [4.577, 6.51, 24.595], [9.868, 9.742, 17.196], [7.387, 6.513, 24.549], [6.36, 7.06, 16.987], [7.562, 1.451, 20.484], [-0.348, 4.763, 22.783], [5.905, 8.264, 19.313], [-0.347, 8.262, 22.782], [9.831, 10.012, 24.595], [8.683, 8.262, 24.175], [8.795, 9.072, 19.357], [8.818, 4.485, 18.479], [0.334, 3.805, 15.658], [7.674, 1.894, 16.096], [1.869, 8.27, 20.408], [3.431, 4.759, 24.173], [7.433, 1.262, 22.591], [3.35, 9.749, 20.482], [7.389, 3.014, 24.55], [7.434, 8.261, 22.591], [0.952, 10.993, 16.778], [3.312, 6.837, 20.203], [6.02, 3.012, 23.075], [1.356, 3.027, 20.757], [0.051, 2.548, 17.163], [7.065, 8.231, 14.833], [2.182, 1.262, 22.586], [4.904, 1.262, 22.783], [8.685, 1.26, 24.174], [-0.346, 1.262, 22.779], [0.768, 6.513, 23.069], [8.046, 5.654, 17.055], [4.579, 3.011, 24.6], [6.02, 10.011, 23.072], [2.14, 1.102, 20.421], [4.906, 8.261, 22.782], [8.682, 4.761, 24.177], [7.388, 10.014, 24.548], [7.466, 8.057, 20.541], [2.18, 4.762, 22.589], [9.83, 6.512, 24.598], [5.526, 2.816, 16.944], [6.848, 9.538, 17.05], [0.635, 8.273, 18.764], [4.032, 1.561, 19.87], [1.813, 1.859, 15.312], [7.598, 0.65, 17.457], [3.747, 9.325, 16.904], [4.328, 10.636, 17.437], [9.673, 2.882, 18.781], [6.541, 2.923, 15.846], [-0.002, 10.886, 14.744], [6.38, 8.37, 16.122], [0.847, 1.484, 14.146], [2.396, 9.581, 16.249], [3.69, 8.409, 18.136], [0.092, 2.805, 13.869], [1.495, 0.78, 18.591], [6.395, 4.965, 18.711], [2.046, 4.712, 16.05], [7.077, 4.332, 15.754], [9.736, 8.578, 18.225], [5.857, 2.51, 14.511], [1.616, 5.032, 18.495], [2.703, 4.674, 17.445], [4.771, 8.704, 15.871], [8.783, 1.238, 18.772]]}, "run_times": ["melt and quench of 2 cells with the learned potential PET-MAD, 64 runs (170 atoms): 2,056 to 5,456 s each on 4 vCPUs (AMD EPYC, Intel Xeon).", "r²SCAN relaxation, 127 runs (170 atoms): 117 to 1,226 s each on 16 vCPUs (AMD EPYC, Intel Xeon).", "HSE06 single point, 4 runs (170 atoms): 515 to 1,251 s each on 16 vCPUs (AMD EPYC, Intel Xeon)."]}